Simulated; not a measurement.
{"formula": "Hf4AlAs", "space_group": "I422", "property": "phonon-limited electrical resistivity", "method": {"name": "Harmonic phonons and their coupling to the electrons by linear response in r²SCAN, without spin–orbit coupling, and then the Boltzmann equation, whose result our own script scales to the converged plasma energy", "program": "dft", "known_error": "In our tests it gave 0.35 to 1.6 times the measured resistivities of 37 compounds, and typically 0.85 times."}, "notes": ["The mesh of phonons stands for a supercell 16 Å wide. The electrons' smearing of 0.4 eV, with which the phonons were calculated, can hide a weak charge-density wave. For the sums over the Fermi surface, the phonons and their coupling were interpolated onto a much denser mesh.", "The resistivity that is given without an axis is the inverse of the conductivity's mean over directions, the mean free path is a mean too, and the plasma energy a root mean square.", "In our tests on 20 superconductors, λ in r²SCAN was typically 1.5 times the value inferred from experiment."], "caution": "Some of these results are doubtful; see the notes after them.", "structure": {"cell": {"a": 6.658, "c": 5.25}, "sites": [["Hf", "8j", 0.1537, 0.6537, 0.25], ["Al", "2a", 0, 0, 0], ["As", "2b", 0, 0, 0.5]], "relaxed_in": "r²SCAN", "starting_structure": "a calculated one, made by putting other elements into a structure from the Materials Project or the Crystallography Open Database and relaxing it with the learned potential PET-OMat"}, "values": {"resistivity_300K_microohm_cm": 32, "resistivity_by_axis_300K_microohm_cm": {"a": 39, "c": 24}, "resistivity_rise_300K_percent_per_K": 0.35, "resistivity_77K_microohm_cm": 5.8, "resistivity_of_8nm_wire_along_best_of_three_axes_300K_microohm_cm": 39, "current_weighted_mean_free_path_300K_nm": 9.8, "drude_lifetime_300K_fs": 18, "electronic_thermal_conductivity_by_wiedemann_franz_300K_W_per_m_K": 23, "plasma_energy_eV": 2.9, "plasma_energy_by_axis_eV": {"a": 2.5, "c": 3.5}, "root_mean_square_fermi_speed_1e6_m_per_s": 0.44, "states_of_both_spins_at_fermi_level_per_eV_per_atom": 0.31, "electron_phonon_coupling_lambda": 0.23, "transport_electron_phonon_coupling": 0.23, "phonon_energy_below_which_half_of_the_transport_coupling_lies_meV": 13, "phonon_energy_below_which_half_of_the_resistivity_at_77K_lies_meV": 13}, "ground_state": {"method": "r²SCAN", "program": "dft", "energy_above_hull_meV_per_atom": 0, "magnetic_order": "none"}, "notes_on_the_results": {"notes": ["The density of states is averaged over much less than 0.1 eV, and a mean over that range differs from it.", "In μΩ cm, the resistivity is 1207 times the transport coupling, λ_tr, over the square of the plasma energy in eV, times 0.97 for how fully 300 K excites the phonons, and times 0.99 for the rest: the current favours the states that scatter least, and the bands change within kT of the Fermi level. The rise with temperature and the value at 77 K are by Ziman's formula, which at 77 K lay 10 to 80% above the full Boltzmann equation in our tests.", "The wire is a square one along c, the best of three directions at right angles, whose walls scatter every electron diffusely. Wires in other directions may differ: in our two tests on cubic metals, they gave up to 7% more in NiAl, and about twice as much in ReO₃.", "The mean free path isn't scaled to the converged plasma energy, and its convergence with the mesh for the Fermi surface wasn't checked. With an eighth of the points on the mesh for the Fermi surface, the resistivity comes out 3% lower, and changes by up to 4% along single directions, and the wire's differs by 1%. The full mesh's density of states is within 3% of the converged one. The phonons' own mesh wasn't refined. The phonons were calculated directly at none of the wavevectors that would double the primitive cell, so an instability there could be missed."]}, "run_times": {"this_property": ["r²SCAN single point, 2 runs (6 atoms): 11 s (96 k-points) and 30 s (768 k-points) on 4 vCPUs (Intel Xeon).", "r²SCAN relaxation (6 atoms, 7×7×7 k-mesh, 4 steps): 27 s on 4 vCPUs (Intel Xeon).", "r²SCAN DFPT electron–phonon coupling with its ground state, Boltzmann resistivity and Eliashberg equations (6 atoms, 6×6×6 k-mesh, 3×3×3 q-mesh, 16×16×16 fine k- and q-mesh): 12 min on 60 vCPUs (Intel Xeon).", "Together these used 12 vCPU-hours."]}}